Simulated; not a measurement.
{"formula": "Zr5Te4", "space_group": "I4/m", "property": "dilute substitutional solute", "of": {"solute": "Mo"}, "method": {"name": "r²SCAN supercell, relaxed in a fixed cell and corrected for its strain", "program": "dft", "known_error": "In pure non-magnetic metals, plain r²SCAN missed 22 measured heats of solution by 0.13 eV on average and up to 0.5, 32 changes of volume by 0.6 Å³ and up to 3.8, with transition metals' the worst, and 18 bindings with a vacancy by 0.07 eV and up to 0.2, and all three heats at saturation were 0.3 to 0.7 eV too high; no compound was checked."}, "notes": ["One atom of Mo took the place of one of Zr or Te in a supercell of 54 atoms that repeats every 10.9 Å, and the atoms were relaxed in the fixed cell. Each of three unlike sites was calculated.", "An element's sites are numbered in the order in which the structure lists them.", "The values leave out spin–orbit coupling."], "values": {"replaces": "Zr", "site": ["Zr", "2a", 0, 0, 0], "heat_of_solution_from_its_element_eV": 0.72, "chemical_potential_of_the_replaced_atom_for_that_heat_from_its_element_eV": -0.33, "heat_of_solution_at_saturation_eV": 0.75, "change_of_volume_Å3_per_solute_atom": -8.2}, "structure": {"cell": {"a": 10.862, "c": 3.882}, "sites": [["Zr", "2a", 0, 0, 0], ["Zr", "8h", 0.3091, 0.3691, 0], ["Te", "8h", 0.0529, 0.2794, 0]], "relaxed_in": "r²SCAN", "starting_structure": "a measured one from the Crystallography Open Database"}, "ground_state": {"method": "r²SCAN", "program": "dft", "energy_above_hull_meV_per_atom": 0, "magnetic_order": "none"}, "notes_on_the_results": {"notes": ["Its heat of solution on Zr1 is 0.72 eV, counted from bcc Mo (space group Im-3m). That is for the growth of the host that favours the solute most, with a chemical potential, counted from the element at 0 K, of −0.33 eV for Zr, in equilibrium with solid ZrTe from the Materials Project. The heat would be 1.52 eV on Zr2 and 2.27 eV on Te, in the growth that favours each. So those differences needn't be site preferences. The Mo prefers the site of Zr1 to that of Te by 1.87 eV where the host is grown poorest in Zr, and the site of Zr1 to that of Te by 1.30 eV where it is poorest in Te. At saturation the heat on Zr1 is 0.75 eV, with chemical potentials, counted from the elements at 0 K, of −0.03 eV for Mo and −0.33 eV for Zr, in equilibrium with solid ZrTe from the Materials Project and solid ZrMo₂ from the Materials Project. The higher the heat at saturation, the less dissolves.", "With the Mo on Zr1, relaxing moves the nearest atoms: 4 Te by 0.01 Å outwards; 8 Zr by 0.09 Å inwards. The Mo stays on the site, and as nearest neighbours has 8 Zr at 3.08 Å and 4 Te at 3.10 Å. By the cell's stress and the host's bulk modulus, each atom of Mo would shrink the crystal by 8.2 Å³, or 32% of a mean atom's volume. The Mo has next to no moment.", "On Zr2 the Mo would change the volume by −8.1 Å³, and has 5 Te at 2.86 to 3.05 Å and 6 Zr at 2.95 to 3.63 Å. On Te it would change the volume by −0.9 Å³, and has 6 Zr at 2.66 to 3.01 Å.", "No site between the atoms was calculated. Each cell was relaxed again after the Mo had been pushed 0.3 Å off its place, so that no symmetry could hold it. That gained no more than 0.02 eV. A lower form may still have been missed. Zero-point motion and the entropy of vibrations are left out."]}, "run_times": {"this_property": ["Choice of a supercell: 2 s on 16 vCPUs (AMD EPYC).", "r²SCAN single point (9 atoms, 648 k-points): 60 s on 4 vCPUs (AMD EPYC 7R43).", "r²SCAN single point, 8 runs: from 9 s (9 atoms, 648 k-points) to 3.0 min (54 atoms, 108 k-points) on 16 vCPUs (AMD EPYC), summing to 12 min.", "r²SCAN relaxation in a fixed cell, 9 runs (54 atoms, 3×3×3 k-mesh): from 27 s (4 steps) to 2.5 min (7 steps) on 16 vCPUs (AMD EPYC), summing to 15 min.", "Together these used 7.2 vCPU-hours.", "Its runs, timed or not, include those on the perfect crystal, but not any shared ones behind its elements' energies and its competing phases."]}}